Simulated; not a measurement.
{"formula": "LaV2O6(IO3)", "space_group": "Pbcm", "property": "point defect", "of": {"defect": "O vacancy", "site": ["O", "4d", 0.4773, 0.9953, 0.25]}, "method": {"name": "DD-RSH-CAM supercell at one k-point, with the atoms held where r²SCAN left them after a search in PBEsol, and corrected for its size", "program": "Our DFT code for the hybrid's energies, with VASP 6.6.1 for the search and the defect's orbitals, our DFT code for the band gap and the permittivities, and pydefect 0.10.1 for the correction", "known_error": "Seven anion vacancies' levels were 0.2 eV from measured ones on average. Those checks against measurement, and any on this hybrid's levels in the notes, took its energies from VASP, and weren't repeated with our DFT code's, which are used here."}, "notes": ["The remaining notes are on the crystal's structure and ground state.", "In our tests on thirteen oxides of pentavalent V, the gap in r²SCAN was from 13% narrower than the measured one to 30% wider, and more often wider."], "caution": "Some of these results are doubtful; see the notes after them.", "values": {"host_band_gap_eV": 5.3, "stable_charges": [2, 0, -1], "further_charges_may_be_stable": true, "transition_levels": [{"charges": "+2/0", "above_valence_band_eV": 2.6, "below_conduction_band_eV": 2.71}, {"charges": "0/-1", "above_valence_band_eV": 3.5, "below_conduction_band_eV": 1.81}]}, "structure": {"cell": {"a": 7.105, "b": 14.63, "c": 7.285}, "sites": [["La", "4d", 0.1521, 0.0485, 0.25], ["V", "4c", 0.4726, 0.25, 0], ["V", "4d", 0.1789, 0.7711, 0.25], ["I", "4d", 0.2961, 0.4421, 0.25], ["O", "4c", 0.7442, 0.25, 0], ["O", "4d", 0.0095, 0.6951, 0.25], ["O", "4d", 0.0833, 0.8735, 0.25], ["O", "4d", 0.4619, 0.7768, 0.25], ["O", "4d", 0.4773, 0.9953, 0.25], ["O", "8e", 0.1761, 0.5082, 0.0718], ["O", "8e", 0.3404, 0.1591, 0.0416]], "relaxed_in": "r²SCAN", "starting_structure": "a measured one from the Crystallography Open Database"}, "ground_state": {"method": "r²SCAN", "program": "our DFT code", "energy_above_hull_meV_per_atom": 0, "magnetic_order": "none"}, "notes_on_the_results": {"notes": ["Charges from +2 to −2 were calculated, in a supercell of 104 atoms whose images lie 10.2 Å apart. There, at one mean-value k-point, away from Γ, VASP relaxed ten defect structures with PBEsol, and then, with r²SCAN, the best at each charge that the defect held. A relaxation stops, often at its first step in the second functional, once it is predicted to gain under 4 meV more in the first or 8 meV in the second, and that gain is counted. One that runs out of steps may have up to 50 meV left. The size correction (after Kumagai and Oba) uses a static permittivity of 12 to 22 by axis. Of three sites it is on the one that is lowest at a charge of +2, by 1.41 and 2.09 eV in PBEsol. Its other charges were started only there, and on another site its levels may differ. Of the seven sites that O has, only three were calculated.", "VASP then ran DD-RSH-CAM on four of the defect's structures and on the perfect cell, with the atoms held. Those are the states that were stable in r²SCAN or might become so, and the hybrid hasn't tested any other charge. The valence-band top is the perfect cell's highest level, moved by r²SCAN's step from its k-point to the true top, and the gap of 5.3 eV is DD-RSH-CAM's by our DFT code. These values leave out spin–orbit coupling, which hardly changes the ground state's gap. DD-RSH-CAM's share of exact exchange falls from 100% at short range to 24% at long range, which is the inverse of the crystal's electronic permittivity, and is half way between at 0.4 Å. Where a band edge is made of d levels whose shell isn't full, DD-RSH-CAM's gap can be far too wide: by 1 to 3 eV in the monoxides from MnO to NiO (Liu et al., 2020, J. Phys.: Condens. Matter 32, 015502). In our tests it is 0.7 eV too wide in TiO₂, whose shell is empty, and in LiCoO₂, whose cobalt has no moment, it is 6.5 eV where HSE06 gives 4.2. Our DFT code then ran each of VASP's DD-RSH-CAM supercells again, with its own PAW files, starting from VASP's spins, and sought no other spin. The hybrid's energies and forces, the potentials for its size corrections and the perfect cell's levels are all our DFT code's. VASP's runs give only the shapes and heights of the defect's orbitals, which decide whether a state counts, and the atoms' shares of the spin.", "As the Fermi level rises through the gap, the defect's charge goes from +2 to 0, then −1. (+2/0) lies 2.60 eV above the valence-band top and 2.71 eV below the conduction-band bottom. It takes more than one electron at once, but there the charge +1 lies 0.00 eV higher, so near that a negative U isn't shown. (0/−1) lies 3.50 eV above the valence-band top and 1.81 eV below the conduction-band bottom.", "Counting from the valence-band top, the study from r²SCAN's energies, in HSE06's gap of 4.0 eV, has (+2/+1) at 1.71 eV; (+1/0) at 1.97 eV; (0/−1) at 3.23 eV. That puts (+2/+1) 2.24 eV, (+1/0) 1.98 eV and (0/−1) 0.72 eV below HSE06's conduction-band bottom.", "At a charge of +2, its nearest I (at first 1.79 Å away) moves about 0.6 Å outwards. At a charge of 0, its nearest I (at first 1.79 Å away) moves about 0.15 Å inwards. At a charge of −1, with one unpaired electron and 82% of the atoms' spin on one V, its nearest I (at first 1.79 Å away) moves about 0.2 Å inwards.", "At a charge of −1, DD-RSH-CAM leaves a force of 2.9 eV/Å, net of any in the perfect cell, on an atom, so that state might gain up to some tenths of an eV by relaxing.", "In the study in r²SCAN, the last electron at a charge of −1 is bound hardly more deeply, if at all, than one that traps itself in the perfect crystal, which gains 0.63 eV with its self-interaction avoided. So it may belong or pass to the host, and that charge may not be stable."]}, "run_times": {"this_property": ["Our DFT code, r²SCAN DFPT permittivity and Born charges with their ground state (52 atoms, 24 k-points, further k-points of its own for the field's response): 37 s on 16 vCPUs (AMD EPYC).", "Our DFT code, RPA@r²SCAN dielectric matrix at one q-point with its ground state (52 atoms, 2 k-points, 3,159 empty bands, 100 eV screening cutoff): 5.7 min on 16 vCPUs (Intel Xeon).", "Our DFT code, DD-RSH-CAM single point (52 atoms, 18 k-points): 7.1 min on 32 vCPUs (Intel Xeon).", "Our DFT code, DD-RSH-CAM's screened stand-in single point with band energies (52 atoms, 18 k-points, bands at 1 k-point): 10 min on 32 vCPUs (Intel Xeon).", "Our DFT code, r²SCAN single point (52 atoms, 18 k-points): 28 s on 4 vCPUs (AMD EPYC).", "Our DFT code, HSE06 single point with band energies (52 atoms, 18 k-points, bands at 1 k-point): 7.7 min on 32 vCPUs (AMD EPYC).", "Our DFT code, r²SCAN single point with band energies (52 atoms, 24 k-points, bands at 4 k-points): 16 s on 16 vCPUs (AMD EPYC).", "Our DFT code, r²SCAN DFPT Γ-point phonons, permittivity and Born charges with their ground state (52 atoms, 24 k-points, further k-points of its own for the field's response): 6.4 min on 16 vCPUs (AMD EPYC).", "pydefect, finite-size charge corrections, 15 runs: 2 to 5 s each on 4 vCPUs, summing to 44 s.", "pydefect, finite-size charge corrections, 3 runs: 3 to 4 s each on 16 vCPUs (AMD EPYC), summing to 10 s.", "Our DFT code, DD-RSH-CAM single point of a supercell, 5 runs (1 k-point): from 17 min (103 atoms) to 2.7 h (103 atoms, spin-polarised) on 4 vCPUs (Intel Xeon), summing to 6.1 h.", "Its runs, timed or not, include those on the perfect crystal, and the semilocal search for the defect's structures."]}}